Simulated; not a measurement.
{"film": "amorphous In–Ga–Zn oxide (In:Ga:Zn = 2:1:1)", "defect": "an oxygen vacancy", "method": "Plane-wave PAW DFT in VASP 6.6.1, with the potentials In_d, Ga_d_GW, Zn, O and H, at 450 eV, in a periodic amorphous cell of about 72 metal atoms, made self-consistent at the one k-point (¼, ¼, ¼). Each run begins with a rough one in PBEsol, which in a charged cell gives a BRMIX warning, as it starts from neutral atoms. Every run is a single point at a structure that r²SCAN relaxed in our DFT code, in a cell that a learned potential had quenched. A defect's structure is a minimum from a search about one site. It needn't be the lowest there, nor its charge the stable one. The cell has one defect for about 100 O, and a uniform background cancels any charge. Its O are matched to the perfect film's by the least movement, which also names any vacant site, and a distance from the defect is from the nearest of that site and its H. The O K edge is the absorption of X-rays by one O's 1s electron, in the dipole approximation, as the mean of three polarisations. The cell is made self-consistent, without spin, with a whole 1s electron or half of one taken from that O and from the cell, in the meta-GGA r²SCAN or LAK. With that density held, the empty levels are found at four special k-points. A line's energy is its level, plus the cost in total energy of the whole hole in the same functional, plus one constant for each method, which puts crystalline ZnO's highest peak at 537.6 eV, the median of seven published spectra, which span 1.1 eV. Lines are Gaussians, 1 eV wide at half height, and there are no vibrations or excitations of a second electron. Everything is for 528 to 548 eV. The edge is where the cross-section first reaches 0.25 Mb, the mean energy is weighted by it, and a peak is a maximum that stands out by 3% of the highest. An initial-state shift is the depth of r²SCAN's 1s level with no hole, less the mean in the perfect cell. For that, the levels of the half of the atoms that lie furthest from the defect are aligned with the perfect cell's. The O is the hydroxyl's, or at a vacancy the one within 4 Å whose level the vacancy changes most, up or down. It's compared with the O at the same site of the perfect film. A film's spectrum would be the mean over all its O. In, Ga and Zn count as bonded to O within 2.65, 2.35 and 2.5 Å, and to H within 2.45, 2.2 and 2.25, and H to O within 1.3.", "film's_making": "The film is modelled by 8 cubic, periodic and stoichiometric cells of 171 atoms, with no surface and no hydrogen of their own. A learned potential cooled each from a melt, at 10 K/ps from 1,900 to 700 K, at no pressure. r²SCAN relaxed the cells to zero pressure, though a cube keeps a shear stress of about 1 GPa, and aged them: it put a vacancy (neutral, and +2) or a proton at each O, or a hydride beside each metal atom, relaxed, undid that and relaxed again, and kept any form that was over 0.04 eV lower with no O–O or metal–metal bond. A wider search can still find lower ones. A sputtered or ALD film isn't made so, and its structure may differ.", "known_errors": "At three sites in r²SCAN with a whole hole, a 3×3×3 mesh in place of the four k-points changed the cross-section by 1% on average, and moved the edge and peaks by at most 0.1 eV, though a faint peak can come or go. No larger cell was tried, and no second code has repeated a spectrum.", "lab_check": "Six measured peaks of crystalline β-Ga₂O₃, In₂O₃ and Mg(OH)₂ were compared with our nearest ones. On the scale that we had fixed beforehand, from the highest peaks of ZnO and MgO, r²SCAN's with a whole hole were 1.0 eV off on average, or 30% of the peaks' spacing, which misses our bar of 15%. That matched different peaks of MgO, so after seeing the spectra we set the scale here on ZnO alone. On it the miss is 0.5 eV (15%) with a whole hole in either functional, which is no fresh test. Half a hole does as well on the oxides, but gives no separate first peak in the hydroxide. The heights weren't checked, and we found no measured spectrum of a film like these or of a defect.", "series": "O K edges: oxygen vacancies in amorphous In–Ga–Zn oxide (In:Ga:Zn = 2:1:1)", "cell": {"name": "cell 3, site 146", "atoms_with_no_defect": "In36 Ga18 Zn18 O99", "side_Å": 13.0, "film's_density_g/cm³": 6.1}, "charge": "0", "metals_about_the_vacant_site_in_the_perfect_film": "InGaZn", "atoms_within_4_Å_of_the_defect_or_described_below,_by_their_numbers_in_this_cell,_xyz_in_Å": "the vacant site: 0.00 0.00 0.00; Zn 64: 1.53 0.14 0.20; Ga 46: -0.40 -0.62 1.50; In 4: -0.49 1.99 -0.30; O 102: -1.21 -2.25 -0.05; O 161: -2.44 1.48 -0.09; Ga 44: -0.92 -2.04 -1.86; O 90: 2.55 -1.28 -0.66; O 136: -0.49 1.60 -2.44; O 128: 0.83 -2.12 1.95; O 159: -2.15 -0.88 2.01; O 112: -0.02 2.57 1.76; O 83: 0.34 -1.27 -2.98; O 141: 0.15 0.16 3.27; O 147: 1.42 2.96 -0.70; O 135: 3.18 1.02 0.65; Zn 70: 2.05 -2.79 0.43; O 76: -2.43 -1.10 -2.48; O 84: 2.59 1.06 -2.35; Zn 62: -3.41 0.46 -1.44; Ga 42: 1.18 1.89 -3.15; Zn 56: -0.41 -3.65 1.21; In 9: 2.48 -1.10 -2.81; Zn 66: -1.65 0.50 -3.57; In 18: -3.42 -1.91 0.61", "O": "atom 159", "is": "the most changed O within 4 Å", "neighbours_(and_how_many_O_each_metal_has)": "Ga at 1.84 Å (3 O), In at 2.13 Å (6 O), In at 2.15 Å (6 O)", "from_the_defect_Å": 3.07, "in_the_perfect_film": "Ga at 1.87 Å (5 O), In at 2.21 Å (6 O), In at 2.24 Å (6 O), Zn at 2.26 Å (4 O)", "moved_from_there_Å": 0.46, "initial-state_shift_in_r²SCAN_eV": -0.26, "of_which_the_change_from_the_perfect_film_eV": -0.47, "absorption_in_the_perfect_film": {"cross-section_in_Mb_at_every_0.5_eV_from_528_eV": {"r²SCAN, whole hole": "0.00 0.00 0.00 0.00 0.00 0.01 0.03 0.10 0.28 0.60 0.94 1.21 1.32 1.20 0.86 0.65 0.54 0.47 0.43 0.43 0.47 0.53 0.57 0.63 0.63 0.56 0.48 0.42 0.42 0.46 0.45 0.41 0.41 0.41 0.41 0.41 0.39 0.39 0.43 0.44 0.41", "r²SCAN, half a hole": "0.00 0.00 0.00 0.00 0.01 0.03 0.07 0.18 0.35 0.56 0.81 1.09 1.37 1.36 1.14 0.91 0.74 0.63 0.56 0.54 0.58 0.60 0.67 0.75 0.75 0.68 0.57 0.52 0.55 0.55 0.51 0.49 0.47 0.48 0.48 0.46 0.44 0.46 0.49 0.47 0.44", "LAK, whole hole": "0.00 0.00 0.00 0.00 0.00 0.01 0.04 0.11 0.30 0.62 0.99 1.26 1.31 1.13 0.79 0.60 0.51 0.44 0.40 0.40 0.45 0.50 0.54 0.59 0.59 0.54 0.47 0.42 0.41 0.45 0.45 0.42 0.41 0.41 0.41 0.40 0.38 0.39 0.42 0.43 0.40"}, "peaks_in_eV_(and_Mb)": {"r²SCAN, whole hole": "534.0 (1.32), 539.7 (0.64), 542.6 (0.47)", "r²SCAN, half a hole": "534.2 (1.41), 539.8 (0.76), 547.0 (0.49)", "LAK, whole hole": "533.8 (1.32), 539.7 (0.60), 542.7 (0.46)"}, "edge_eV": {"r²SCAN, whole hole": 531.93, "r²SCAN, half a hole": 531.74, "LAK, whole hole": 531.89}, "mean_energy_eV": {"r²SCAN, whole hole": 538.61, "r²SCAN, half a hole": 538.7, "LAK, whole hole": 538.58}}, "absorption_with_the_defect": {"cross-section_in_Mb_at_every_0.5_eV_from_528_eV": {"r²SCAN, whole hole": "0.00 0.00 0.00 0.00 0.01 0.02 0.07 0.24 0.53 0.79 0.96 0.92 0.67 0.44 0.42 0.57 0.69 0.65 0.58 0.61 0.69 0.76 0.79 0.70 0.62 0.58 0.53 0.48 0.46 0.44 0.40 0.35 0.34 0.37 0.43 0.46 0.42 0.39 0.38 0.37 0.36", "r²SCAN, half a hole": "0.00 0.00 0.00 0.01 0.03 0.06 0.16 0.34 0.55 0.82 1.03 0.97 0.68 0.47 0.50 0.67 0.73 0.66 0.64 0.74 0.84 0.90 0.90 0.83 0.80 0.74 0.66 0.59 0.57 0.55 0.46 0.41 0.41 0.46 0.51 0.50 0.47 0.45 0.43 0.41 0.42", "LAK, whole hole": "0.00 0.00 0.00 0.00 0.01 0.03 0.08 0.26 0.55 0.79 0.95 0.89 0.63 0.43 0.43 0.57 0.68 0.63 0.57 0.59 0.67 0.73 0.76 0.68 0.60 0.56 0.51 0.47 0.45 0.43 0.40 0.35 0.35 0.37 0.42 0.44 0.40 0.38 0.37 0.36 0.35"}, "peaks_in_eV_(and_Mb)": {"r²SCAN, whole hole": "533.2 (0.98), 536.1 (0.70), 538.9 (0.79), 545.4 (0.46)", "r²SCAN, half a hole": "533.1 (1.05), 535.9 (0.74), 538.7 (0.92), 545.1 (0.52)", "LAK, whole hole": "533.1 (0.96), 536.1 (0.68), 538.9 (0.77), 545.4 (0.45)"}, "edge_eV": {"r²SCAN, whole hole": 531.52, "r²SCAN, half a hole": 531.26, "LAK, whole hole": 531.48}, "mean_energy_eV": {"r²SCAN, whole hole": 538.73, "r²SCAN, half a hole": 538.83, "LAK, whole hole": 538.7}}, "change_from_the_perfect_film_eV": {"edge": {"r²SCAN, whole hole": -0.42, "r²SCAN, half a hole": -0.48, "LAK, whole hole": -0.41}, "mean energy": {"r²SCAN, whole hole": 0.13, "r²SCAN, half a hole": 0.13, "LAK, whole hole": 0.12}}, "run_times": ["r²SCAN ground state, with core levels and field gradients, in VASP, 2 runs (170 to 171 atoms): 620 to 623 s each on 16 vCPUs (AMD EPYC, Intel Xeon).", "r²SCAN single point with a core hole, and its absorption at that density, in VASP, 2 runs (170 to 171 atoms): 2,118 to 2,130 s each on 16 vCPUs (AMD EPYC, Intel Xeon).", "r²SCAN single point with half a core hole, and its absorption at that density, in VASP, 2 runs (170 to 171 atoms): 2,930 to 3,049 s each on 16 vCPUs (AMD EPYC, Intel Xeon).", "LAK single point with a core hole, and its absorption at that density, in VASP, 2 runs (170 to 171 atoms): 2,473 to 2,774 s each on 16 vCPUs (AMD EPYC).", "LAK ground state, with core levels and field gradients, in VASP, 2 runs (170 to 171 atoms): 622 to 851 s each on 16 vCPUs (AMD EPYC)."]}